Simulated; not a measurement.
{"formula": "RbErP2O7", "space_group": "P2_1/c", "property": "elastic stiffness", "method": {"name": "r²SCAN, from the stresses under strains of about 1% with the atoms relaxed, at 0 K", "program": "our DFT code", "known_error": "In our tests of r²SCAN on semiconductors and insulators without moments, the bulk modulus was typically 6% from the measured one (167 crystals), and the shear modulus 4%, mostly too high (57)."}, "notes": ["The constants are the independent ones, in Voigt's notation, with x along a and y in the plane of a and b.", "The first three moduli are a polycrystal's, as Hill's means of Reuss's and Voigt's bounds, and they give the sound speeds and the Debye temperature. The hydrostatic bulk modulus is a single crystal's, in the limit of zero pressure. The minimum conductivity is Cahill's estimate of what vibrations alone would carry in the same solid fully disordered, at high temperature, and isn't the crystal's.", "An elastically stable crystal can still have unstable vibrations.", "With 4f held in the core, any softening from those electrons' order or their response to a strain is left out. In our tests on 19 such crystals of trivalent lanthanides, eight of them elements, the bulk modulus was typically 4% from the measured one.", "The remaining notes are on the crystal's structure and ground state.", "Er is calculated as trivalent, with its 4f electrons held in the core, so their moment and levels are left out. Its PAW file is pslibrary's, regenerated with an added f projector that was set by agreement with VASP.", "The gap in r²SCAN is usually too narrow, but the 4f levels that are left out, above all Pr's and Tb's, can really lie inside a wide gap, and make the real one narrower still."], "values": {"bulk_modulus_GPa": 37.3, "shear_modulus_GPa": 26.4, "young_modulus_GPa": 64.2, "poisson_ratio": 0.21, "elastically_stable": true, "elastic_constants_GPa": {"C11": 49.8, "C12": 22.7, "C13": 18.1, "C22": 88.9, "C23": 16.9, "C33": 101, "C44": 17.3, "C55": 18.5, "C66": 53.1, "C15": 7.8, "C25": 6.2, "C35": -4.5, "C46": -2.1}, "density_g_per_cm3": 4.05, "hydrostatic_bulk_modulus_GPa": 35.2, "bulk_modulus_bounds_GPa": [35.2, 39.4], "shear_modulus_bounds_GPa": [23.0, 29.9], "universal_anisotropy_index": 1.6, "bulk_over_shear_modulus": 1.41, "young_moduli_along_x_y_z_GPa": [39.3, 77.1, 89.7], "linear_compressibilities_along_x_y_z_per_TPa": [16.3, 6.57, 5.56], "longitudinal_sound_speed_km_per_s": 4.23, "transverse_sound_speed_km_per_s": 2.56, "mean_sound_speed_km_per_s": 2.83, "debye_temperature_K": 335, "minimum_lattice_thermal_conductivity_W_per_m_K": 0.82}, "structure": {"cell": {"a": 7.713, "b": 10.877, "c": 8.665, "beta": 105.56}, "sites": [["Rb", "4e", 0.1872, 0.1787, 0.0606], ["Er", "4e", 0.2339, 0.5971, 0.253], ["P", "4e", 0.1298, 0.6006, 0.8178], ["P", "4e", 0.4362, 0.6377, 0.6877], ["O", "4e", 0.0079, 0.5027, 0.7185], ["O", "4e", 0.077, 0.7286, 0.7497], ["O", "4e", 0.1402, 0.5925, 0.9934], ["O", "4e", 0.3295, 0.5706, 0.8022], ["O", "4e", 0.3301, 0.6097, 0.5173], ["O", "4e", 0.3784, 0.0792, 0.767], ["O", "4e", 0.4482, 0.7266, 0.2303]], "relaxed_in": "r²SCAN", "starting_structure": "a calculated one from the Materials Project"}, "ground_state": {"method": "r²SCAN", "program": "our DFT code", "energy_above_hull_meV_per_atom": 0, "magnetic_order_without_4f_moments": "none"}, "run_times": {"this_property": ["Our DFT code, r²SCAN relaxation in a fixed cell for the elastic constants, 9 runs (44 atoms, 36 k-points): from 38 s (5 steps) to 83 s (7 steps) on 16 vCPUs (AMD EPYC), summing to 8.9 min."]}}